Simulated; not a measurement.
{"formula": "Ca2Au3Zn4In", "space_group": "P-4m2", "property": "Bader charges", "method": {"name": "r²SCAN, with Bader's analysis of the density", "program": "our DFT code", "known_error": "In our tests on over 100 crystals, our DFT code's and VASP's mean charges of an element differed by 0.01 e in the median, and by about 0.3 e at most, in perchlorates, where our DFT code's match a calculation with all the electrons."}, "notes": ["Sites are numbered by element in the order of the structure's list, and are given only where an element's atoms differ by 0.05 e or more.", "A Bader charge is not an oxidation state: in a salt it's usually smaller, and in an alloy it also counts how the atoms share the space.", "Our own script averages the atoms' charges, and gives any maximum of the density on a bond between two like atoms of a non-metal or metalloid to those atoms.", "Electrons between the atoms, as in an electride, count as an atom's unless the density has a maximum there.", "The values leave out spin–orbit coupling."], "structure": {"cell": {"a": 4.225, "c": 11.408}, "sites": [["Ca", "2g", 0, 0.5, 0.2566], ["Au", "1a", 0, 0, 0], ["Au", "2g", 0, 0.5, 0.6345], ["Zn", "1c", 0.5, 0.5, 0.5], ["Zn", "1d", 0, 0, 0.5], ["Zn", "2g", 0, 0.5, 0.8545], ["In", "1b", 0.5, 0.5, 0]], "relaxed_in": "r²SCAN", "starting_structure": "a calculated one from the Alexandria database"}, "values": {"mean_charges_e": {"Ca": 1.46, "Au": -1.18, "Zn": 0.13, "In": 0.12}, "charges_of_unlike_sites_e": {"Au1": -1.02, "Au2": -1.26, "Zn1": 0.3, "Zn2": 0.29, "Zn3": -0.04}, "mean_basin_volumes_Å3": {"Ca": 14.6, "Au": 28.3, "Zn": 16.8, "In": 22.4}}, "ground_state": {"method": "r²SCAN", "program": "our DFT code", "energy_above_hull_meV_per_atom": 45, "magnetic_order": "none"}, "run_times": {"this_property": ["Our DFT code, r²SCAN single point with Bader charges (10 atoms, 432 k-points): 41 s on 4 vCPUs (AMD EPYC)."]}}